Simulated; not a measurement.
{"formula": "Sr3Ge2B6O16", "space_group": "P-1", "property": "point defect", "of": {"defect": "Ge on B's site", "site": ["B", "2i", 0.2707, 0.7422, 0.3042]}, "method": {"name": "HSE06 supercell at one k-point, with the atoms held where r²SCAN left them after a search in PBEsol, and corrected for its size", "program": "VASP 6.6.1, with our DFT code for the band gap and the permittivities, and pydefect 0.10.1 for the correction"}, "notes": ["Only the nearest neighbours are listed, so longer bonds may be left out.", "The remaining notes are on the crystal's structure and ground state.", "The gap in r²SCAN is typically 20 to 30% too narrow, by our tests."], "caution": "Some of these results are doubtful; see the notes after them.", "values": {"host_band_gap_eV": 6.61, "stable_charges": [1, -1], "transition_levels": [{"charges": "+1/-1", "above_valence_band_eV": 4.1, "below_conduction_band_eV": 2.5}]}, "structure": {"cell": {"a": 5.005, "b": 7.343, "c": 8.483, "alpha": 76.49, "beta": 77.2, "gamma": 89.74}, "sites": [["Sr", "1a", 0, 0, 0], ["Sr", "2i", 0.0967, 0.593, 0.7575], ["Ge", "2i", 0.2991, 0.1856, 0.553], ["B", "2i", 0.2707, 0.7422, 0.3042], ["B", "2i", 0.46, 0.3117, 0.9606], ["B", "2i", 0.4611, 0.0903, 0.2409], ["O", "2i", 0.0293, 0.3074, 0.6406], ["O", "2i", 0.1869, 0.3216, 0.9883], ["O", "2i", 0.266, 0.1827, 0.3535], ["O", "2i", 0.2935, 0.9639, 0.6885], ["O", "2i", 0.3312, 0.9347, 0.2043], ["O", "2i", 0.3748, 0.6112, 0.1974], ["O", "2i", 0.3871, 0.704, 0.454], ["O", "2i", 0.409, 0.7719, 0.9147]], "relaxed_in": "r²SCAN", "starting_structure": "a measured one from the Crystallography Open Database"}, "ground_state": {"method": "r²SCAN", "program": "our DFT code", "energy_above_hull_meV_per_atom": 0, "magnetic_order": "none"}, "notes_on_the_results": {"notes": ["Charges from +1 to −1 were calculated, in a supercell of 108 atoms whose images lie 10.2 Å apart. There, at one mean-value k-point, away from Γ, VASP relaxed 14 defect structures with PBEsol, and then, with r²SCAN, the best at each charge that the defect held. A relaxation stops, often at its first step in the second functional, once it is predicted to gain under 4 meV more in the first or 8 meV in the second, and that gain is counted. One that runs out of steps may have up to 50 meV left. The size correction (after Kumagai and Oba) uses a static permittivity of 7.4 to 9.2 by axis. Of three sites it is on the one that is lowest at a charge of +1, by 0.21 and 0.65 eV in PBEsol. Its other charges were started only there, and on another site its levels may differ.", "VASP then ran HSE06 on three of the defect's structures and on the perfect cell, with the atoms held. Those are the states that were stable in r²SCAN or might become so, and the hybrid hasn't tested any other charge. The valence-band top is the perfect cell's highest level, moved by r²SCAN's step from its k-point to the true top, and the gap of 6.6 eV is HSE06's by our DFT code.", "As the Fermi level rises through the gap, the defect's charge goes from +1 to −1. (+1/−1) lies 4.10 eV above the valence-band top and 2.50 eV below the conduction-band bottom. It takes more than one electron at once (negative U), and there the charge 0 lies 0.64 eV higher.", "Counting from the valence-band top, the study from r²SCAN's energies, in the same gap, has (+1/−1) at 4.09 eV.", "At a charge of +1, it has 4 O at 1.75 Å, where B had 4 O at 1.46 to 1.49 Å. At a charge of −1, it has 3 O at 1.85 to 1.89 Å, where B had 4 O at 1.46 to 1.49 Å (of which 1 O is now 2.89 Å away), and lies 0.5 Å off the site, and one O atom has moved 1.8 Å away from the defect's site.", "HSE06 often makes so wide a gap too narrow, by a few tenths of an eV or, in the widest, by over 2 eV, so levels may lie further from one edge or both than is given, and one just inside the true gap may be missed."], "on_the_method": {"known_error": "This sort of defect wasn't checked systematically, but donors' levels deeper than 0.1 eV were 0.3 eV from measured ones on average, and anion vacancies' 0.5 eV."}}, "run_times": {"this_property": ["Our DFT code, r²SCAN single point (27 atoms, 36 k-points): 20 s on 4 vCPUs (Intel Xeon).", "Our DFT code, HSE06 single point with band energies (27 atoms, 24 k-points, bands at 1 k-point): 2.9 min on 16 vCPUs (Intel Xeon).", "Our DFT code, r²SCAN single point with band energies (27 atoms, 72 k-points, bands at 4 k-points): 16 s on 16 vCPUs (Intel Xeon).", "Our DFT code, r²SCAN DFPT Γ-point phonons, permittivity and Born charges with their ground state (27 atoms, 36 k-points, further k-points of its own for the field's response): 73 s on 16 vCPUs (AMD EPYC).", "pydefect, finite-size charge corrections, 16 runs: 2 to 4 s each on 4 vCPUs, summing to 38 s.", "Its runs, timed or not, include those on the perfect crystal, and the semilocal search for the defect's structures."]}}